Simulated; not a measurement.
{"formula": "MgZr6In", "space_group": "Pm-3", "property": "relaxed structure and formation energy", "method": {"name": "r²SCAN", "program": "dft", "known_error": "On alloys and other crystals with few anions or none in our tests, it missed measured formation enthalpies by 0.05 eV per atom and volumes by 1.5% on average. Its competing phases and elements may have used any of our builds. Put on one zero, their energies agreed within 0.13 meV per atom in nine of ten, but about one magnetic run in fifty ended in another state."}, "notes": ["A learned potential took the relaxation's first steps, and DFT finished it. No distortion of lower symmetry was looked for, except any that an order of spins or orbitals brings, so the crystal may be unstable against one.", "The hull is built from a list of measured and predicted phases of these elements, in the same method. Most of those were relaxed by a learned potential and then loosely by DFT, which in a few left the potential's cell as it was.", "In our tests the cohesive energies of 22 transition metals missed by 0.4 eV per atom on average, and a compound carries its elements' errors in proportion.", "The states at the Fermi level are averaged over about 0.1 eV.", "The formation energy is relative to hcp Mg, ω-Zr (lower in r²SCAN than its usual form) and tetragonal In."], "structure": {"cell": {"a": 5.653}, "sites": [["Mg", "1a", 0, 0, 0], ["Zr", "6f", 0.2502, 0, 0.5], ["In", "1b", 0.5, 0.5, 0.5]], "relaxed_in": "r²SCAN", "before_relaxation": {"source": "a calculated one from the Alexandria database", "space_group": "Pm-3", "cell": {"a": 5.655}, "sites": [["Mg", "1a", 0, 0, 0], ["Zr", "6f", 0.2501, 0, 0.5], ["In", "1b", 0.5, 0.5, 0.5]]}}, "values": {"formation_energy_eV_per_atom": -0.094, "energy_above_hull_meV_per_atom": 60, "cohesive_energy_eV_per_atom": 4.88, "band_gap_eV": 0.0, "states_at_fermi_level_per_eV_per_atom": 0.43, "unenhanced_sommerfeld_coefficient_mJ_per_K2_per_mol_of_atoms": 1.01, "density_g_per_cm3": 6.31, "volume_Å3_per_atom": 22.59, "magnetic_order": "none", "dimensions_of_bonding": 3, "is_polar": false, "nearest_neighbours_Å": {"Zr–Zr": 2.82, "Mg–Zr": 3.16, "Zr–In": 3.16}, "neighbours": {"Mg": "12 Zr at 3.16 Å [icosahedron]", "Zr": "10 Zr (1 at 2.82, 1 at 2.83 and 8 at 3.46 Å), 2 In at 3.16 Å and 2 Mg at 3.16 Å", "In": "12 Zr at 3.16 Å [icosahedron]"}, "lowest_mixture_of_other_formulas": [{"formula": "Zr3In", "space_group": "Pm-3m", "share_of_atoms": 0.5, "formation_energy_eV_per_atom": -0.298, "structure_is_from": "the Materials Project"}, {"formula": "MgZr", "space_group": "P4/nmm", "share_of_atoms": 0.25, "formation_energy_eV_per_atom": -0.023, "structure_is_from": "OQMD"}, {"formula": "Zr", "share_of_atoms": 0.25}], "energy_above_that_mixture_meV_per_atom": 60}, "notes_on_the_results": {"notes": ["Another structure of this formula, one from Alexandria in space group P4/mmm, lies 36 meV per atom below the crystal. That structure has a formation energy of −0.131 eV per atom and 22.4 Å³ per atom, and is listed with 8 atoms in its primitive cell. On its own mesh of k-points, that structure's gap is zero in r²SCAN.", "No lower state came from starting with parallel spins."]}, "run_times": {"relaxation_and_ground_state": ["The learned potential PET-MAD, first guess at the structure, which DFT may not use (8 atoms): 15 s on 4 vCPUs (AMD EPYC).", "r²SCAN single point, 5 runs (8 atoms): from 6 s (54 k-points, spin-polarised) to 18 s (250 k-points, spin-polarised, light settings) on 4 vCPUs, summing to 55 s.", "r²SCAN relaxation (8 atoms, 250 k-points, 4 steps): 18 s on 4 vCPUs (Intel Xeon).", "r²SCAN single point with band energies (8 atoms, 250 k-points, bands at 98 k-points): 19 s on 4 vCPUs (Intel Xeon).", "Together these used 7.1 vCPU-minutes."]}}